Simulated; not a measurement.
{"formula": "FeTi3(PO4)6", "space_group": "R3", "property": "magnetic ordering temperature, exchange couplings and magnons", "method": {"name": "r²SCAN+U (U = 2.5 eV on Fe and 1.4 eV on Ti) fit to collinear orders' energies, with a classical Monte Carlo", "program": "The DFT code and UppASD 6.0.2", "known_error": "On oxides and fluorides with a U it was mostly too low, and came within a quarter of the measured ordering temperature for 7 of 9 in our first test but only 1 of 11 in a second, where it gave 0.1 to 2 times the measured one, and it was far too high for a ferromagnetic iodide."}, "notes": ["These values belong to the calculated collinear order, which may well not be the real one, and another order would have others.", "The couplings are from the energies of collinear orders, with the relaxed crystal held. 6 runs were made, in cells of up to 68 atoms. The k-meshes have 48 to 60 points.", "The Curie–Weiss temperature is much rougher than an ordering temperature, and can have the wrong sign where couplings compete.", "With the same couplings, quantum spins S would have mean-field and Curie–Weiss temperatures (S + 1)/S times as large as these classical ones.", "With a U the couplings and magnons may still be too strong. Classical spins order too low, which can hide that in the temperature.", "The remaining notes are on the crystal's structure and ground state.", "In our tests on oxides, the gap in r²SCAN with a U missed measured ones by 0.5 eV on average, and was about as often too wide as too narrow.", "r²SCAN+U can choose the wrong magnetic order, or give one to a crystal that really has none."], "caution": "Some of these results are doubtful; see the notes after them.", "values": {"curie_temperature_K": null}, "structure": {"cell": {"a": 8.565, "c": 21.805}, "sites": [["Fe", "3a", 0, 0, -0.0004], ["Ti", "3a", 0, 0, 0.2181], ["Ti", "3a", 0, 0, 0.4967], ["Ti", "3a", 0, 0, 0.7158], ["P", "9b", 0.0002, 0.2849, 0.1079], ["P", "9b", -0.0028, 0.7164, 0.607], ["O", "9b", 0.0023, 0.8165, 0.2682], ["O", "9b", 0.0029, 0.8181, 0.5492], ["O", "9b", 0.0598, 0.2103, 0.7641], ["O", "9b", 0.0429, 0.2079, 0.0512], ["O", "9b", 0.1756, 0.7115, 0.3299], ["O", "9b", 0.1464, 0.4819, 0.1143], ["O", "9b", 0.1552, 0.4766, 0.8318], ["O", "9b", 0.1825, 0.7351, 0.6168]], "relaxed_in": "r²SCAN+U (U = 2.5 eV on Fe and 1.4 eV on Ti)", "starting_structure": "a calculated one from the Materials Project"}, "ground_state": {"method": "r²SCAN+U", "program": "dft", "energy_above_hull_meV_per_atom": 90, "magnetic_order": "ferromagnetic"}, "notes_on_the_results": {"notes": ["The fit is too poor for any of the figures below to be given as a value. Such a misfit comes from couplings of more than two spins, from orbitals that are filled differently in different orders, or from longer couplings than could be fitted.", "They are fitted to E = −Σ J e·e over pairs of unit vectors, so a positive J favours parallel spins. There are 2 couplings, out to 8.8 Å, which take in those of longer bonds. The fit misses the energies by 27 meV per spin, where those energies span 170 meV per spin. The spins are Fe 2.0 μB, as their shares of the net moment when all are parallel. In this method it is a metal, whose couplings can reach much further than these cells show, so the fit is rougher than an insulator's.", "The chief couplings in meV, each with the first atom's number of such neighbours: Fe–Fe −18.3 (6 at 8.56 Å), −25.3 (6 at 8.79 Å).", "All of one atom's couplings add up to: Fe −261 meV.", "Cooled in UppASD, the model ends in a spiral or canted state, 180 meV per spin below this order. In that state the Fe–Fe pairs at 8.56 Å that are parallel in this order have a mean cosine of −0.20, and the Fe–Fe pairs at 8.79 Å that are parallel in this order have a mean cosine of −0.45.", "In a classical Monte Carlo (UppASD) the cooled state orders at 109 K, against 345 K in mean field. That state isn't the collinear order that was calculated. In one direction the order has next to no stiffness, so the Monte Carlo's figure depends much on the shape of the sample that was simulated, and isn't given as a value. The Curie–Weiss temperature is −1010 K.", "The remaining notes are on the crystal's structure and ground state.", "The Fe ions lie on a symmetry axis and, by a rough count from the net moment, may have their d level partly filled. Uniform strains that split it led to no clearly lower state, but no run started from a Jahn–Teller distortion that alternates from ion to ion. So r²SCAN+U could have missed a gap that needs such a distortion, or an order of the orbitals or charges."]}, "run_times": {"this_property": ["r²SCAN+U single point, 6 runs (68 atoms, spin-polarised): from 77 s (49 k-points) to 3.1 min (60 k-points) on 16 vCPUs (AMD EPYC), summing to 15 min.", "UppASD, classical Heisenberg Monte Carlo temperature scan with the model's ground state (1 spin and 6 couplings per cell, supercells of some thousands of spins): 32 s on 16 vCPUs (AMD EPYC).", "Together these used 4.1 vCPU-hours."]}}